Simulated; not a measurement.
{"material": "amorphous SiO₂/largely crystalline HfO₂ with an oxide layer of 50% Al and 50% Ta, at 10.9×10¹⁴ cations/cm²", "family": "thinner and thicker dipole layers between amorphous silica and largely crystalline hafnia", "design": {"dopant": "Ta", "codopant": "Al", "share": 50, "cations": 12}, "added_cations_1e14_per_cm2": {"Al": 5.44, "Ta": 5.44}, "method": "Learned potentials made this structure. NEP89 quenched the two films, and PET-MAD relaxed them, and then, with every mass set to 25 u, melted the middle of the stack at 5000 K, held it at 3200 K for 4.5 ps, cooled it to 1400 K in 9 ps and then to 100 K, and relaxed it. r²SCAN at 500 eV (PAW, Γ point, dipole correction) then relaxed it for up to 12 steps, towards 0.12 eV/Å. Atoms tagged 0 stayed where the potentials put them, and those tagged 2 moved as one body. The undoped stacks' and crystalline oxides' values were calculated beforehand in the DFT code, with the same PAW files. A threshold shift is the vacuum step of a blank, which is the same stack with a layer of HfO₂, less this stack's. The blank's layer has as many cations as this one. What HSE06 adds to the blank is taken from a blank with eight. No cell was tested for whether bonds still join the silica to the hafnia.", "check_against_measurements": "At this dose the method failed its check. With La, Al and Y, mean shifts from the blank were 0.37 V off, where predicting no shift gives 0.29, though the three came out in the measured order. From the stack with no layer, which wasn't the check's zero, they were 0.20 V off. The measured values were interpolated or scaled from other doses, and the other elements and quantities are unchecked at this one. Measured with Al alone, in other stacks: +40 mV for each 10¹⁴/cm² (Suarez-Segovia et al., IEEE Electron Device Letters), and +0.12 V for 0.56 nm of its oxide (Zheng et al., IEEE Transactions on Electron Devices, 2022). Measured with Ta alone, in other stacks: about +0.1 V from a cap of unknown dose (Sato et al., VLSI Symposium 2008).", "limits": "There is no silicon channel, gate metal or fixed charge, and the layer was put at the interface by hand. The potentials have no explicit long-range electrostatics. PET-MAD's energies favour large dipoles more than r²SCAN's do, so it probably exaggerates differences between layers. The slab's free faces can set its gap. The melt's height is fixed by an assumed volume for each oxide, which the added thickness mostly repeats.", "note": "This is one small glass. Its step scatters from glass to glass by 0.6 to 1.2 V, depending on the layer, so only the mean of many is a prediction. A state's shares are as the DFT code divides it among the atoms, and another division would give other shares.", "zero_of_the_shifts": "The blank only adds HfO₂ to HfO₂, which should shift nothing, yet its vacuum step lies 0.41 ± 0.05 V from that of the stack with no layer, for an unknown cause. So the zero of these shifts is unsure by about that much, and those from the blank were mostly more negative than the measured ones.", "threshold_shift_of_all_cells_V": {"mean": 0.024, "standard_error": 0.073, "cells": 128, "mean_from_the_stack_with_no_layer": 0.434}, "r2SCAN": {"vacuum_step_hafnia_less_silica_eV": -2.125, "slab_gap_eV": 3.818, "highest_filled_state_shares": {"O": 0.96, "Si": 0.03, "Hf": 0.0, "Al": 0.0, "Ta": 0.0}, "lowest_empty_state_shares": {"O": 0.33, "Si": 0.0, "Hf": 0.02, "Al": 0.01, "Ta": 0.63}, "threshold_shift_V": 0.142, "largest_force_left_eV_per_angstrom": 0.108, "dopants": {"Al": {"effective_coordination_number": 4.46, "oxygen_bond_angstrom": 1.828, "share_of_its_oxygens_on_Si": 0.4, "share_of_its_oxygens_on_Hf": 0.4}, "Ta": {"effective_coordination_number": 4.67, "oxygen_bond_angstrom": 1.93, "share_of_its_oxygens_on_Si": 0.17, "share_of_its_oxygens_on_Hf": 0.38}}, "Si_O_Si_bridges": 42, "oxygens_on_one_Si": 12, "O_O_bonds": 0}, "structure_from_the_learned_potentials": {"cell_angstrom": [10.5, 10.5, 30.0], "elements": "O Si O O O O O O O O O O O Si Si Si O O Si Si O O O O Si Si O Si Si O Si O Si O O O O Si O Si Si O O O Si O O O O O Si O O O O O O O Si O Si O Si O O Si Si Si Si O O O Hf O O Hf Hf O O O O O O O O O O O O Hf O O O Hf O Hf O O O O O O Hf O Hf O O Hf Hf Hf O O Hf O O O Hf Hf O O O O Hf O Hf Hf O Hf O Hf O Hf O O Hf Hf O O O Hf O O O Hf O O O Al O O O Al O O Al Ta O O Ta Al Ta O O O O O Al O Al Ta O O O O O Ta O O Ta O", "tags": "011001110001000011001101111100011001001110000010100101100001111000110011111211222221112122211112112122211122112122221122112121221122211222111212111111111111111111111111111111111111", "positions_angstrom": [[9.02, 7.674, 5.915], [4.853, 9.55, 15.013], [2.96, 7.364, 10.78], [6.569, 7.898, 8.525], [5.704, 0.952, 7.567], [4.181, 5.44, 12.119], [0.338, 7.156, 14.778], [2.431, 1.591, 9.79], [7.184, 9.766, 5.977], [5.627, 4.313, 5.349], [6.888, 3.154, 7.234], [1.106, 3.13, 11.436], [9.786, 10.264, 5.875], [10.114, 6.482, 6.253], [3.222, 9.884, 6.195], [6.782, 3.162, 5.606], [9.523, 6.623, 12.29], [5.281, 2.616, 12.51], [4.653, 4.762, 6.615], [9.652, 3.538, 5.89], [5.526, 6.29, 10.133], [0.425, 7.542, 10.187], [3.261, 10.345, 7.747], [5.506, 2.812, 9.64], [5.701, 5.821, 11.647], [1.914, 7.852, 9.628], [1.984, 9.472, 9.616], [9.811, 7.853, 11.326], [9.175, 4.836, 8.512], [6.327, 1.685, 5.115], [5.993, 0.391, 6.043], [7.191, 10.248, 9.682], [9.824, 0.143, 12.287], [0.166, 2.249, 5.748], [3.303, 5.57, 6.19], [9.995, 4.354, 12.998], [5.41, 5.811, 7.581], [2.508, 6.942, 6.607], [0.28, 0.756, 11.13], [6.185, 2.98, 11.115], [7.735, 8.831, 9.189], [2.224, 7.022, 8.2], [3.272, 8.268, 6.115], [9.987, 6.098, 7.845], [8.67, 9.215, 6.406], [1.891, 0.118, 5.574], [8.466, 8.133, 10.446], [4.352, 3.371, 7.451], [7.445, 2.005, 11.032], [10.084, 5.055, 5.443], [0.534, 0.724, 6.278], [9.875, 4.578, 10.048], [1.067, 7.062, 5.896], [10.278, 9.08, 12.348], [6.601, 4.465, 11.518], [8.748, 9.251, 8.027], [8.274, 3.358, 5.034], [9.363, 3.619, 7.473], [5.638, 2.512, 8.04], [2.729, 1.169, 12.328], [7.049, 0.413, 11.126], [6.498, 6.785, 12.606], [0.243, 4.489, 11.473], [4.597, 10.316, 5.475], [0.81, 0.624, 7.907], [6.348, 6.304, 8.781], [1.652, 1.651, 11.242], [2.82, 6.346, 12.037], [2.168, 0.381, 8.797], [7.698, 5.417, 8.776], [10.033, 1.232, 13.52], [1.452, 5.542, 11.747], [6.977, 7.254, 19.287], [7.063, 7.052, 17.202], [7.006, 8.573, 21.267], [1.836, 0.671, 24.533], [1.701, 9.843, 20.743], [2.48, 5.517, 16.212], [3.586, 7.069, 24.965], [3.585, 9.876, 24.906], [7.084, 9.878, 24.914], [7.087, 1.82, 24.964], [3.586, 4.627, 24.911], [3.743, 7.565, 17.213], [7.05, 3.434, 21.334], [9.227, 4.778, 15.453], [8.826, 4.674, 22.957], [5.637, 9.992, 16.463], [8.835, 7.395, 23.15], [8.835, 0.673, 24.536], [5.334, 9.922, 22.952], [1.571, 6.452, 18.978], [5.007, 1.078, 19.843], [5.421, 9.881, 20.818], [0.134, 8.626, 21.364], [1.836, 5.921, 24.538], [10.208, 6.089, 20.468], [3.416, 5.674, 20.481], [8.825, 9.922, 22.952], [7.29, 0.535, 20.894], [7.084, 4.629, 24.919], [5.335, 4.673, 22.957], [5.337, 0.672, 24.537], [7.506, 0.869, 18.159], [5.312, 4.874, 20.782], [0.289, 1.082, 18.009], [3.586, 1.817, 24.964], [0.087, 3.258, 23.438], [0.219, 2.163, 19.703], [1.494, 5.121, 20.756], [1.834, 4.669, 22.955], [5.501, 3.485, 19.314], [3.588, 8.507, 23.435], [1.837, 2.143, 23.146], [5.336, 7.394, 23.152], [1.833, 9.918, 22.95], [3.373, 5.92, 18.25], [8.742, 4.674, 20.728], [0.084, 9.877, 24.903], [0.087, 7.069, 24.964], [3.558, 9.072, 21.206], [8.385, 5.345, 18.626], [0.086, 8.506, 23.434], [1.003, 9.113, 18.952], [7.086, 3.263, 23.441], [8.848, 9.652, 20.877], [7.087, 7.071, 24.966], [3.587, 3.258, 23.437], [0.033, 3.602, 21.34], [6.929, 2.1, 19.728], [0.088, 1.818, 24.963], [8.835, 5.924, 24.541], [5.338, 2.145, 23.152], [7.113, 5.944, 20.869], [2.302, 7.443, 15.334], [5.337, 5.922, 24.542], [8.836, 2.146, 23.15], [0.085, 4.628, 24.909], [8.852, 8.244, 19.399], [3.581, 2.55, 19.499], [3.766, 3.327, 21.292], [1.836, 7.392, 23.148], [2.153, 1.193, 20.097], [7.086, 8.512, 23.438], [1.65, 3.634, 19.416], [3.511, 3.832, 17.762], [6.253, 5.138, 14.859], [6.627, 6.879, 14.318], [2.458, 1.619, 16.636], [5.549, 8.158, 14.679], [6.302, 2.148, 15.768], [0.055, 7.5, 19.109], [8.215, 10.446, 12.15], [3.299, 9.275, 15.403], [9.668, 6.025, 13.931], [8.51, 5.949, 16.864], [8.362, 7.058, 14.89], [0.925, 3.255, 15.153], [9.642, 2.855, 14.452], [4.425, 0.966, 12.581], [7.489, 0.644, 16.374], [8.56, 9.664, 15.912], [3.985, 3.35, 14.804], [3.273, 10.104, 18.198], [0.863, 9.186, 16.162], [5.666, 8.851, 19.055], [4.581, 9.077, 17.658], [7.774, 3.048, 13.806], [9.772, 8.329, 15.728], [6.004, 3.352, 14.366], [2.766, 7.058, 13.502], [10.277, 0.582, 20.801], [4.981, 0.324, 14.081], [5.509, 0.206, 11.48], [8.83, 2.941, 19.509], [1.635, 10.468, 17.341], [8.89, 1.888, 15.905], [9.883, 7.19, 17.258], [2.625, 3.466, 16.015], [5.299, 6.11, 19.056]]}, "structure_after_r2SCAN": {"cell_angstrom": [10.5, 10.5, 30.0], "elements": "O Si O O O O O O O O O O O Si Si Si O O Si Si O O O O Si Si O Si Si O Si O Si O O O O Si O Si Si O O O Si O O O O O Si O O O O O O O Si O Si O Si O O Si Si Si Si O O O Hf O O Hf Hf O O O O O O O O O O O O Hf O O O Hf O Hf O O O O O O Hf O Hf O O Hf Hf Hf O O Hf O O O Hf Hf O O O O Hf O Hf Hf O Hf O Hf O Hf O O Hf Hf O O O Hf O O O Hf O O O Al O O O Al O O Al Ta O O Ta Al Ta O O O O O Al O Al Ta O O O O O Ta O O Ta O", "tags": "011001110001000011001101111100011001001110000010100101100001111000110011111211222221112122211112112122211122112122221122112121221122211222111212111111111111111111111111111111111111", "positions_angstrom": [[9.02, 7.674, 5.915], [4.48, 9.432, 14.915], [2.865, 7.282, 10.769], [6.569, 7.898, 8.525], [5.704, 0.952, 7.567], [4.012, 5.292, 12.026], [0.001, 6.785, 14.62], [2.359, 1.555, 9.841], [7.184, 9.766, 5.977], [5.627, 4.313, 5.349], [6.888, 3.154, 7.234], [0.934, 2.965, 11.455], [9.786, 10.264, 5.875], [10.114, 6.482, 6.253], [3.222, 9.884, 6.195], [6.782, 3.162, 5.606], [9.365, 6.421, 12.123], [5.046, 2.481, 12.454], [4.653, 4.762, 6.615], [9.652, 3.538, 5.89], [5.516, 6.25, 10.134], [0.377, 7.499, 10.158], [3.261, 10.345, 7.747], [5.466, 2.752, 9.639], [5.546, 5.71, 11.628], [1.867, 7.835, 9.606], [1.97, 9.451, 9.606], [9.722, 7.717, 11.271], [9.175, 4.836, 8.512], [6.327, 1.685, 5.115], [5.993, 0.391, 6.043], [7.141, 10.248, 9.636], [9.662, -0.05, 12.229], [0.166, 2.249, 5.748], [3.303, 5.57, 6.19], [9.737, 4.131, 12.886], [5.41, 5.811, 7.581], [2.508, 6.942, 6.607], [0.103, 0.582, 11.061], [6.056, 2.88, 11.146], [7.715, 8.838, 9.163], [2.224, 7.022, 8.2], [3.272, 8.268, 6.115], [9.987, 6.098, 7.845], [8.67, 9.215, 6.406], [1.891, 0.118, 5.574], [8.406, 8.099, 10.408], [4.352, 3.371, 7.451], [7.317, 1.904, 11.125], [10.084, 5.055, 5.443], [0.534, 0.724, 6.278], [9.828, 4.482, 10.002], [1.067, 7.062, 5.896], [10.146, 8.902, 12.36], [6.455, 4.36, 11.57], [8.748, 9.251, 8.027], [8.274, 3.358, 5.034], [9.363, 3.619, 7.473], [5.638, 2.512, 8.04], [2.499, 0.957, 12.325], [6.918, 0.316, 11.105], [6.229, 6.641, 12.691], [0.102, 4.342, 11.445], [4.597, 10.316, 5.475], [0.81, 0.624, 7.907], [6.348, 6.304, 8.781], [1.462, 1.492, 11.227], [2.67, 6.221, 11.97], [2.168, 0.381, 8.797], [7.698, 5.417, 8.776], [9.826, 1.037, 13.446], [1.32, 5.383, 11.727], [6.354, 6.821, 18.978], [6.506, 6.786, 16.819], [6.331, 8.096, 20.861], [1.156, 0.148, 24.118], [1.086, 9.427, 20.354], [2.002, 5.21, 15.958], [2.906, 6.546, 24.549], [2.905, 9.353, 24.49], [6.404, 9.355, 24.498], [6.407, 1.297, 24.548], [2.906, 4.104, 24.495], [3.191, 7.234, 16.938], [6.404, 2.932, 20.952], [8.87, 4.489, 15.23], [8.146, 4.15, 22.542], [5.267, 9.822, 16.352], [8.155, 6.872, 22.734], [8.155, 0.15, 24.12], [4.654, 9.398, 22.536], [0.965, 6.154, 18.788], [4.413, 0.62, 19.411], [4.745, 9.422, 20.414], [-0.508, 8.156, 20.891], [1.156, 5.398, 24.122], [9.556, 5.608, 20.138], [2.797, 5.262, 20.208], [8.145, 9.399, 22.536], [6.574, 0.088, 20.626], [6.404, 4.106, 24.503], [4.655, 4.15, 22.541], [4.657, 0.149, 24.122], [7.259, 0.297, 18.033], [4.66, 4.364, 20.397], [-0.242, 0.7, 17.559], [2.906, 1.294, 24.548], [-0.593, 2.735, 23.022], [-0.432, 1.755, 19.276], [0.866, 4.639, 20.386], [1.154, 4.146, 22.54], [4.919, 2.998, 18.921], [2.908, 7.984, 23.019], [1.157, 1.62, 22.73], [4.656, 6.871, 22.736], [1.153, 9.395, 22.535], [2.773, 5.653, 18.051], [8.088, 4.227, 20.356], [-0.596, 9.354, 24.488], [-0.593, 6.546, 24.548], [2.895, 8.581, 20.839], [7.694, 5.005, 18.308], [-0.594, 7.983, 23.018], [0.358, 8.773, 18.548], [6.406, 2.74, 23.025], [8.167, 9.278, 20.463], [6.407, 6.548, 24.55], [2.907, 2.735, 23.022], [-0.616, 3.111, 20.944], [6.311, 1.626, 19.386], [-0.592, 1.295, 24.547], [8.155, 5.4, 24.125], [4.658, 1.622, 22.736], [6.459, 5.46, 20.546], [1.896, 7.198, 15.192], [4.657, 5.399, 24.126], [8.156, 1.623, 22.734], [-0.595, 4.104, 24.493], [8.201, 7.832, 19.058], [2.959, 2.045, 18.981], [3.086, 2.832, 20.841], [1.156, 6.869, 22.732], [1.476, 0.792, 19.738], [6.406, 7.989, 23.022], [0.974, 3.23, 18.972], [3.014, 3.672, 17.606], [6.06, 4.904, 14.973], [6.236, 6.732, 14.404], [2.208, 1.415, 16.856], [5.078, 7.994, 14.601], [5.982, 1.928, 15.767], [-0.582, 7.136, 18.91], [8.051, 10.251, 12.114], [2.964, 9.202, 15.515], [9.323, 5.743, 13.743], [7.927, 5.598, 16.562], [8.036, 6.812, 14.709], [0.547, 2.873, 15.155], [9.273, 2.613, 14.365], [4.211, 0.832, 12.447], [7.166, 0.28, 16.235], [8.194, 9.334, 15.681], [3.672, 3.108, 14.724], [2.698, 9.63, 18.154], [0.47, 8.845, 15.856], [5.062, 8.409, 18.684], [3.993, 8.788, 17.315], [7.417, 2.789, 13.736], [9.369, 7.947, 15.534], [5.683, 3.126, 14.389], [2.576, 6.954, 13.42], [9.608, 0.159, 20.375], [4.662, 0.175, 13.973], [5.37, 0.091, 11.412], [8.18, 2.557, 19.091], [1.176, 10.091, 17.125], [8.504, 1.599, 15.766], [9.334, 6.811, 17.033], [2.245, 3.218, 15.887], [4.694, 5.682, 18.739]]}, "run_times": ["melt and quench of 2 cells with the learned potential PET-MAD, 64 runs (180 atoms): 3,320 to 6,117 s each on 4 vCPUs (AMD EPYC, Intel Xeon).", "r²SCAN relaxation, 128 runs (180 atoms): 128 to 906 s each on 16 vCPUs (AMD EPYC, Intel Xeon).", "HSE06 single point, 4 runs (180 atoms): 454 to 671 s each on 16 vCPUs (AMD EPYC)."]}